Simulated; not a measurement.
{"property": "adsorption energy", "adsorbate": "W(CO)6", "adsorbate_name": "hexacarbonyltungsten", "adsorbate_formula": "C6O6W", "surface": "TiN(111), with a full layer of O in the places of the next N", "series": ["Adsorption of compounds of W on TiN(111), with a full layer of O in the places of the next N, changing the ligands", "Adsorption of W(CO)6 on TiN(111), changing how the surface is ended"], "definition": "The energy of the slab with one adsorbate, less those of the relaxed clean slab and the free adsorbate, so that a negative one means binding. It has no zero-point, thermal or spin–orbit term.", "method": "Plane-wave PAW DFT, with a dipole correction and Gaussian smearing of 0.2 eV, extrapolated to none. r²SCAN+rVV10 relaxed the slabs at a cutoff of 570 eV with a shifted 2×2 mesh, and their energies are single points with a shifted 3×3 mesh. rev-vdW-DF2 and vdW-DF2 each relaxed the lowest structure and its references again, with no search of its own (so a looser form may be lower in it) and with the slab scaled to its own lattice, at 510 eV (570 for vdW-DF2). The free adsorbate is in a box, at Γ with 0.01 eV of smearing, relaxed from a conformer that the learned potential OrbMol chose. The DFT code's cutoffs are the middle of a smooth edge, and its single points have its search for lower electronic states. The slab's runs have no spin, and that with the adsorbate was tested for a magnetic state.", "slab": "The slab was cut from the bulk crystal, with 7 atomic layers, of which 4 are Ti. The lowest 3 are held at the bulk's places. A held layer of O covers its back. Its cell has 48 Ti, 36 N and 24 O, and one adsorbate on one side, which is 1.08 per nm².", "search": "The learned potential PET-MAD with D3 and another learned potential proposed poses from 240 starts and 64 further moves. DFT took a few steps in 10 trials, and went on to relax 5. The search was for the whole molecule, and didn't look for its reactions, whose products may lie much lower. Starts were put in contact, so a barrier may lie between the gas and a structure here.", "known_errors": "This sort of face wasn't checked against measurements. On others r²SCAN+rVV10 mostly bound small adsorbates too strongly, with mean errors of 23% for atoms, radicals and CO on bare metals, 31% for other molecules there and 41% on bare conducting compounds. Against the RPA on its own structures, on Cu, Ru, Mo and TiN, r²SCAN+rVV10 bound molecules more strongly by 0.42 eV on average (44%, in 38 cases), and atoms and radicals by 0.45 eV (12%, in 17). rev-vdW-DF2 did so by 21% and 13%. In 70 random cases, two searches that were at least as thorough as this one differed by over 0.05 eV in five (by up to 1.2 eV, or about 50%), and in a sixth only one of them found a minimum with the molecule whole. So a lower structure is missed in a few per cent or more. In 25 cases, 1.3 to 2 times the area moved the energy by 0.02 eV on average (1%), and 0.19 at most. On ten metallic faces two more held layers moved CO's and O's energies by 0.06 eV on average (2%), and by 0.13 at most.", "notes": ["The full, ordered layer is an idealised ending."], "adsorption_energy_eV": {"r²SCAN+rVV10": -0.47, "rev-vdW-DF2": -0.35, "vdW-DF2": -0.42}, "agreement": "The 3 functionals agree on the sign. They span 0.12 eV, or 26% of r²SCAN+rVV10's value.", "in_r²SCAN+rVV10": {"geometry": {"about": "A bond here is a distance within 0.4 Å of the sum of two covalent radii, or 0.3 Å with H.", "binding": "No atom of it is within bonding distance of the surface, and it has no ordinary hydrogen bond.", "pair_that_comes_nearest_to_a_bond_ang": {"adsorbate O to surface Ti": 3.48}, "height_of_its_lowest_O_over_the_outermost_O_ang": 2.54, "largest_move_in_the_slab_but_for_H_ang": {"Ti": 0.01}, "shortest_distance_to_its_periodic_images_ang": 5.68}, "parts_of_the_energy_eV": {"straining_the_slab": 0.0, "straining_the_adsorbate": 0.02, "between_its_periodic_images_without_the_slab": -0.01, "joining_the_two_in_those_shapes": -0.48}, "rVV10's_term_within_the_whole_eV": -0.41, "bader_charges_e": {"net_on_the_adsorbate's_atoms": 0.0}, "dipole_of_the_free_adsorbate_debye": 0.0, "work_function_clean_and_covered_eV": [5.64, 5.6], "d_band_centre_of_the_clean_site_from_the_fermi_level_eV": {"Ti": 0.69}, "other_relaxed_structures": [{"binding": "1 of its O is bonded to 1 Ti of the surface. Within the slab 3 Ti–N bonds opened.", "closest_bonds": ["adsorbate O (which had bonds to 1 C) to surface Ti (which had 3 N and 3 O among its neighbours), 2.09 Å"], "energy_from_the_same_zero_eV": 0.12}], "structure": {"about": "In Å, from the slab's nearest atom, with z along the outward normal.", "cell_ang": [[10.347, 0.0, 0.0], [-5.174, 8.961, 0.0], [0.0, 0.0, 30.0]], "adsorbate": ["W -1.72 0.00 4.24", "C -0.24 0.76 5.43", "O 0.59 1.18 6.09", "C -1.63 1.71 3.11", "O -1.59 2.70 2.54", "C -3.12 0.91 5.42", "O -3.90 1.42 6.09", "C -0.28 -0.93 3.11", "O 0.55 -1.46 2.54", "C -1.81 -1.66 5.43", "O -1.86 -2.59 6.09", "C -3.24 -0.78 3.11", "O -4.13 -1.23 2.54"], "nearest_atoms_of_the_slab": ["O 0.00 0.00 0.00", "O -2.58 -1.50 0.00", "O -2.59 1.48 0.00", "O -5.17 0.00 0.00", "O 0.01 2.98 0.00", "O 0.00 -3.00 0.00", "O -2.59 4.47 0.00", "O 2.59 -1.50 0.00", "O -5.17 -3.00 0.00", "Ti -1.71 2.99 -0.92", "Ti -4.30 -1.49 -0.92", "Ti 0.87 -1.49 -0.92"]}}, "as_the_other_functionals_relaxed_it": {"rev-vdW-DF2": {"lattice_longer_by_percent": 0.1, "distance_from_its_O_to_Ti_ang": 3.56}, "vdW-DF2": {"lattice_longer_by_percent": 2.5, "distance_from_its_O_to_Ti_ang": 3.59}}, "orbital_levels_from_the_vacuum_eV": {"about": "An empty level within 1.2 eV of the vacuum is left out.", "r²SCAN+rVV10": {"free_adsorbate": {"highest_filled": -6.6, "lowest_empty": -2.74}}}, "runs_below": "They are those on the slab with its adsorbate, and any that ran out of memory. The references' had like inputs, and are left out with their warnings. The first steps were stopped after six on purpose, which the DFT code can call a failure.", "run_times": ["relaxations with a learned potential, and not DFT (121 atoms): 51 s on one shared H100.", "search for poses with the learned potential PET-MAD-S 1.6.0 and D3 (121 atoms): 1,260 s on 16 vCPUs (Intel Xeon).", "r²SCAN+rVV10 first steps from several poses in the DFT code, 3 runs (121 atoms): 366 to 1,231 s each on 8 vCPUs (AMD EPYC).", "r²SCAN+rVV10 relaxation, 3 runs (121 atoms): 78 to 397 s each on 8 vCPUs (AMD EPYC, Intel Xeon).", "r²SCAN+rVV10 single point (121 atoms): 770 s on 16 vCPUs (AMD EPYC).", "r²SCAN+rVV10 single point, 4 runs (121 atoms): 426 to 1,431 s each on 8 vCPUs (AMD EPYC, Intel Xeon).", "run in the DFT code that needed more memory: 558 s on 8 vCPUs (AMD EPYC).", "rev-vdW-DF2 relaxation (121 atoms): 741 s on 8 vCPUs (Intel Xeon).", "rev-vdW-DF2 single point (121 atoms): 145 s on 8 vCPUs (AMD EPYC).", "vdW-DF2 relaxation (121 atoms): 436 s on 8 vCPUs (Intel Xeon).", "vdW-DF2 single point (121 atoms): 82 s on 16 vCPUs (AMD EPYC)."]}